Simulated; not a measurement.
{"formula": "LiCa7Ge3H3", "space_group": "Pnma", "property": "point defect", "of": {"defect": "La on Ca's site", "site": ["Ca", "8d", 0.0892, 0.1101, 0.945]}, "method": {"name": "HSE06 supercell at one k-point, with the atoms held where r²SCAN left them after a search in PBEsol, and corrected for its size", "program": "VASP 6.6.1, with our DFT code for the band gap and the permittivities, and pydefect 0.10.1 for the correction"}, "notes": ["Only the nearest neighbours are listed, so longer bonds may be left out."], "caution": "Some of these results are doubtful; see the notes after them.", "structure": {"cell": {"a": 9.822, "b": 13.714, "c": 8.727}, "sites": [["Li", "4c", 0.135, 0.25, 0.2443], ["Ca", "4c", 0.3838, 0.25, 0.8047], ["Ca", "8d", 0.0892, 0.1101, 0.945], ["Ca", "8d", 0.1135, 0.6105, 0.6698], ["Ca", "8d", 0.1847, 0.119, 0.5457], ["Ge", "4c", 0.3929, 0.25, 0.4235], ["Ge", "8d", 0.1317, 0.5251, 0.2875], ["H", "4c", 0.0234, 0.25, 0.4597], ["H", "4c", 0.1334, 0.25, 0.748], ["H", "4c", 0.2479, 0.25, 0.0408]], "relaxed_in": "r²SCAN", "starting_structure": "a calculated one from the Materials Project"}, "values": {"host_band_gap_eV": 1.24, "stable_charges": null, "transition_levels": [{"charges": "+1/0", "above_valence_band_eV": null, "below_conduction_band_eV": null}]}, "ground_state": {"method": "r²SCAN", "program": "our DFT code", "energy_above_hull_meV_per_atom": 0, "magnetic_order": "none"}, "notes_on_the_results": {"notes": ["Charges from +1 to −1 were calculated, in a supercell of 112 atoms whose images lie 13.1 Å apart. There, at one mean-value k-point, away from Γ, VASP relaxed twelve defect structures with PBEsol, and then, with r²SCAN, the best at each charge that the defect held. A relaxation stops, often at its first step in the second functional, once it is predicted to gain under 4 meV more in the first or 8 meV in the second, and that gain is counted. One that runs out of steps may have up to 50 meV left. The size correction (after Kumagai and Oba) uses a static permittivity of 21 to 31 by axis. Of three sites it is on the one that is lowest at a charge of +1, by 0.06 and 0.17 eV in PBEsol. Its other charges were started only there, and on another site its levels may differ. Of the four sites that Ca has, only three were calculated.", "VASP then ran HSE06 on two of the defect's structures and on the perfect cell, with the atoms held. Those are the states that were stable in r²SCAN or might become so, with any other spin that lay lowest in PBEsol but that neither of the two could hold, and the hybrid hasn't tested any other charge. The valence-band top is the perfect cell's highest level, moved by r²SCAN's step from its k-point to the true top, and the gap of 1.2 eV is HSE06's by our DFT code.", "The study in r²SCAN has these doubts. At a charge of 0 the electron settles on La, whose empty 4f levels r²SCAN puts too low, so that charge's energy and levels aren't settled. The hybrid ran only on its structures, so a level beside a charge of 0 isn't settled here either.", "As the Fermi level rises through the gap, the defect's charge seems to go from +1 to 0. (+1/0) isn't settled, and came out 1.03 eV above the valence-band top and 0.21 eV below the conduction-band bottom. No negative state was found to be stable in the gap.", "Counting from the valence-band top, the study from r²SCAN's energies, in the same gap, has (+1/0) at 0.95 eV. Not all of that study's levels are settled.", "At a charge of +1, it has 2 H at 2.67 to 2.73 Å and 4 Ge at 2.99 to 3.32 Å, where Ca had 2 H at 2.61 Å and 4 Ge at 2.95 to 3.54 Å. At a charge of 0, with one unpaired electron and 41% of the atoms' spin on one La, it has 2 H at 2.69 to 2.75 Å and 4 Ge at 3.01 to 3.38 Å, where Ca had 2 H at 2.61 Å and 4 Ge at 2.95 to 3.54 Å.", "Where La has a partly filled d or f shell, its levels are less sure, since its structures and spins come from semilocal functionals, and a hybrid too can misplace such a shell. At a charge of −1 the extra electrons spread widely from each of the search's usual starting structures that settled in PBEsol, whose conduction band lies too low. So four distorted starting structures were relaxed again at a k-point where that band lies 0.13 eV higher. None gave a settled structure with those electrons localised in the gap. A DX centre isn't ruled out.", "The remaining notes are on the crystal's structure and ground state.", "At its size, the gap in r²SCAN is typically 20 to 40% too narrow, by our tests, and can be under half the real one."], "on_the_method": {"known_error": "Twenty donors' levels were 0.13 eV from measured ones on average, but the eight deeper than 0.1 eV were 0.3 off and the worst 1.2."}}, "run_times": {"this_property": ["Our DFT code, r²SCAN single point (56 atoms, 8 k-points): 48 s on 4 vCPUs (Intel Xeon).", "Our DFT code, HSE06 single point with band energies (56 atoms, 4 k-points, bands at 1 k-point): 3.8 min on 32 vCPUs (Intel Xeon).", "Our DFT code, r²SCAN single point with band energies (56 atoms, 24 k-points, bands at 4 k-points): 18 s on 16 vCPUs (AMD EPYC).", "Our DFT code, r²SCAN DFPT Γ-point phonons, permittivity and Born charges with their ground state (56 atoms, 24 k-points, further k-points of its own for the field's response): 9.5 min on 16 vCPUs (AMD EPYC).", "pydefect, finite-size charge corrections, 12 runs: 2 to 3 s each on 4 vCPUs (AMD EPYC), summing to 25 s.", "Its runs, timed or not, include those on the perfect crystal, and the semilocal search for the defect's structures."]}}